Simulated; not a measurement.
{"material": "amorphous SiO₂/largely crystalline HfO₂ with an oxide layer of 75% Th and 25% Al", "family": "dipole layers between amorphous silica and largely crystalline hafnia", "design": {"dopant": "Th", "codopant": "Al", "share": 25}, "added_cations_1e14_per_cm2": {"Al": 1.81, "Th": 5.44}, "method": "Learned potentials made this structure. NEP89 quenched the two films, and PET-MAD relaxed them, and then, with every mass set to 25 u, melted the middle of the stack at 5000 K, held it at 3200 K for 4.5 ps, cooled it to 1400 K in 9 ps and then to 100 K, and relaxed it. r²SCAN at 500 eV (PAW, Γ point, dipole correction) then relaxed it for up to 12 steps, towards 0.12 eV/Å. Atoms tagged 0 stayed where the potentials put them, and those tagged 2 moved as one body. The undoped stacks' and crystalline oxides' values were calculated beforehand in the DFT code, with the same PAW files. A threshold shift is the vacuum step of a blank, which is the same stack with a layer of HfO₂, less this stack's.", "check_against_measurements": "This method missed its check: for six elements, differences between mean shifts were 0.32 V off, where 0.25 was allowed and predicting no change gives 0.44. That supports a large change's direction, and not its size. The other quantities are unchecked. Measured with Al alone, in other stacks: +40 mV for each 10¹⁴/cm² (Suarez-Segovia et al., IEEE Electron Device Letters), and +0.12 V for 0.56 nm of its oxide (Zheng et al., IEEE Transactions on Electron Devices, 2022). No measured shift was compared for Th.", "limits": "There is no silicon channel, gate metal or fixed charge, and the layer was put at the interface by hand. The potentials have no explicit long-range electrostatics. PET-MAD's energies favour large dipoles more than r²SCAN's do, so it probably exaggerates differences between layers. The slab's free faces can set its gap. The melt's height is fixed by an assumed volume for each oxide, which the added thickness mostly repeats.", "note": "This is one small glass. Its step scatters from glass to glass by 0.6 to 1.2 V, depending on the layer, so only the mean of many is a prediction. A state's shares are as the DFT code divides it among the atoms, and another division would give other shares.", "zero_of_the_shifts": "The blank only adds HfO₂ to HfO₂, which should shift nothing, yet its vacuum step lies 0.26 ± 0.05 V from that of the stack with no layer, for an unknown cause. So the zero of these shifts is unsure by about that much, and those from the blank were mostly more negative than the measured ones. This layer's mean shift is negative from the blank and positive from the stack with no layer, so the calculation doesn't show which way it moves a threshold.", "threshold_shift_of_all_cells_V": {"mean": -0.252, "standard_error": 0.064, "cells": 127, "mean_from_the_stack_with_no_layer": 0.019}, "r2SCAN": {"vacuum_step_hafnia_less_silica_eV": -1.108, "slab_gap_eV": 4.244, "highest_filled_state_shares": {"O": 0.93, "Si": 0.02, "Hf": 0.01, "Th": 0.04, "Al": 0.0}, "lowest_empty_state_shares": {"O": 0.39, "Si": 0.0, "Hf": 0.6, "Th": 0.01, "Al": 0.0}, "threshold_shift_V": -0.587, "largest_force_left_eV_per_angstrom": 0.091, "dopants": {"Al": {"effective_coordination_number": 3.83, "oxygen_bond_angstrom": 1.76, "share_of_its_oxygens_on_Si": 0.38, "share_of_its_oxygens_on_Hf": 0.38}, "Th": {"effective_coordination_number": 5.51, "oxygen_bond_angstrom": 2.33, "share_of_its_oxygens_on_Si": 0.52, "share_of_its_oxygens_on_Hf": 0.48}}, "Si_O_Si_bridges": 40, "oxygens_on_one_Si": 16, "O_O_bonds": 0}, "structure_from_the_learned_potentials": {"cell_angstrom": [10.5, 10.5, 30.0], "elements": "O O O O O Si Si O O O O O O O Si O O Si O O O Si Si Si Si O O Si O O O Si O Si O O O O O O O Si O O O Si O Si O O Si Si O O Si O Si O O Si Si O O O Si O Si O O Si O Si O O O O Hf Hf O Hf Hf O O O O O O O O Hf O O Hf Hf O Hf O Hf Hf O O O Hf O Hf Hf O Hf O Hf O O O O Hf O Hf Hf O Hf O Hf O Hf O O O O O O O O O O O O O O O Hf Hf Hf O O O Th O O O Th Th O O O O Th O Th O O Al Th O O Al O O", "tags": "00010000110000011110000101110100111110010010011010111110110100111001111021121221221111122221212221111121122211212212122211121112221211222121211211111111111111111111111", "positions_angstrom": [[8.595, 2.858, 5.494], [7.49, 2.323, 7.805], [4.572, 2.184, 8.089], [5.362, 6.178, 12.002], [8.938, 7.068, 8.746], [7.246, 3.088, 6.396], [4.482, 1.883, 6.5], [7.182, 4.684, 6.678], [6.511, 4.102, 14.369], [4.499, 10.357, 10.217], [0.291, 10.341, 8.159], [3.583, 8.041, 6.043], [9.866, 8.601, 6.453], [5.073, 6.066, 6.607], [10.054, 2.414, 6.097], [9.162, 4.274, 12.735], [10.029, 7.578, 18.592], [3.835, 2.868, 9.415], [3.857, 4.518, 9.598], [5.875, 2.416, 5.816], [7.478, 7.368, 6.644], [3.532, 6.531, 6.647], [8.811, 2.454, 8.727], [1.938, 9.823, 12.11], [6.568, 6.095, 7.181], [8.919, 3.674, 9.806], [2.327, 2.531, 9.974], [9.65, 5.498, 13.853], [2.935, 6.519, 8.167], [1.389, 5.082, 10.342], [10.207, 0.818, 5.759], [3.209, 9.513, 6.63], [0.068, 6.653, 13.114], [9.405, 10.259, 12.221], [8.5, 9.388, 13.244], [0.482, 2.852, 11.685], [8.952, 1.136, 9.579], [2.65, 5.409, 5.833], [6.499, 6.269, 8.802], [4.646, 2.295, 10.745], [4.184, 0.282, 6.255], [2.167, 3.931, 6.374], [2.437, 6.48, 14.476], [8.343, 9.506, 8.272], [10.048, 2.59, 7.707], [7.674, 6.832, 9.8], [6.95, 3.634, 11.478], [9.527, 10.202, 9.169], [8.304, 5.888, 10.937], [0.786, 3.398, 5.67], [1.29, 7.449, 13.86], [1.745, 3.585, 11.131], [9.614, 9.6, 10.697], [2.043, 9.382, 10.553], [8.343, 4.304, 11.188], [2.064, 4.099, 8.008], [3.474, 9.173, 9.792], [3.054, 0.494, 12.311], [1.741, 9.798, 6.035], [5.794, 2.846, 15.234], [8.673, 8.107, 7.477], [3.147, 9.31, 8.232], [4.374, 1.146, 18.411], [4.197, 7.814, 10.285], [5.419, 7.674, 11.396], [3.262, 2.797, 5.969], [2.335, 5.307, 9.079], [6.863, 7.963, 10.625], [5.27, 8.78, 12.542], [4.484, 0.806, 11.528], [8.908, 1.282, 12.446], [0.245, 10.005, 6.569], [3.926, 2.737, 24.439], [0.137, 4.783, 14.885], [7.578, 9.17, 16.327], [1.484, 2.736, 24.499], [9.0, 7.845, 20.385], [2.633, 4.485, 24.074], [9.134, 7.985, 22.485], [6.422, 9.593, 17.884], [0.045, 6.235, 22.975], [9.174, 9.74, 24.435], [10.302, 6.248, 20.81], [4.878, 7.923, 18.557], [7.731, 6.098, 20.4], [1.733, 6.352, 17.002], [6.377, 1.369, 15.097], [9.174, 2.74, 24.438], [6.732, 2.737, 24.492], [2.632, 0.985, 24.073], [6.413, 0.988, 22.674], [10.404, 2.935, 20.812], [7.879, 4.487, 24.066], [0.916, 9.583, 18.933], [1.484, 9.734, 24.498], [0.047, 2.737, 22.969], [9.136, 0.994, 22.481], [1.124, 2.905, 19.134], [3.898, 0.951, 20.388], [4.801, 6.352, 20.768], [0.514, 10.326, 12.721], [2.377, 9.527, 17.283], [2.633, 7.984, 24.075], [4.436, 5.547, 16.195], [6.363, 5.78, 15.575], [5.295, 6.238, 22.965], [6.409, 4.488, 22.675], [7.88, 7.986, 24.067], [7.734, 3.445, 19.418], [3.958, 4.333, 20.414], [3.886, 0.988, 22.487], [5.075, 9.748, 20.791], [6.733, 6.238, 24.491], [3.926, 9.74, 24.445], [6.274, 6.387, 19.084], [3.884, 7.991, 22.488], [3.781, 8.216, 20.354], [7.882, 0.988, 24.065], [1.161, 0.986, 22.683], [0.048, 9.735, 22.968], [5.253, 4.617, 18.922], [9.096, 4.43, 20.375], [0.233, 2.14, 14.552], [5.295, 2.737, 22.966], [0.896, 1.063, 18.443], [10.122, 9.691, 17.216], [2.561, 10.007, 20.186], [1.159, 4.488, 22.688], [1.486, 6.235, 24.506], [3.929, 6.238, 24.442], [10.25, 9.436, 20.607], [6.734, 9.738, 24.493], [1.918, 3.473, 17.354], [7.417, 8.348, 19.172], [9.131, 4.493, 22.482], [3.882, 4.491, 22.485], [9.174, 6.236, 24.446], [2.252, 4.92, 19.741], [1.161, 7.982, 22.686], [1.023, 6.126, 18.807], [5.295, 9.738, 22.969], [6.203, 2.626, 18.628], [4.9, 9.761, 16.445], [6.411, 7.988, 22.676], [5.23, 2.63, 20.698], [9.255, 7.77, 16.435], [5.675, 7.532, 15.063], [2.759, 3.969, 12.335], [5.614, 0.961, 12.617], [2.265, 4.172, 15.415], [5.03, 4.063, 12.398], [2.709, 2.578, 20.343], [4.284, 3.125, 14.624], [2.2, 8.475, 12.978], [0.605, 8.387, 15.047], [6.407, 9.853, 14.107], [7.015, 0.823, 18.421], [3.578, 7.58, 16.256], [2.722, 1.209, 15.829], [2.062, 7.745, 19.467], [9.979, 2.52, 13.023], [0.774, 0.372, 15.694], [10.257, 4.509, 18.711], [6.072, 3.333, 16.761], [3.609, 0.334, 17.029], [8.424, 6.206, 14.689], [7.251, 6.287, 17.299]]}, "structure_after_r2SCAN": {"cell_angstrom": [10.5, 10.5, 30.0], "elements": "O O O O O Si Si O O O O O O O Si O O Si O O O Si Si Si Si O O Si O O O Si O Si O O O O O O O Si O O O Si O Si O O Si Si O O Si O Si O O Si Si O O O Si O Si O O Si O Si O O O O Hf Hf O Hf Hf O O O O O O O O Hf O O Hf Hf O Hf O Hf Hf O O O Hf O Hf Hf O Hf O Hf O O O O Hf O Hf Hf O Hf O Hf O Hf O O O O O O O O O O O O O O O Hf Hf Hf O O O Th O O O Th Th O O O O Th O Th O O Al Th O O Al O O", "tags": "00010000110000011110000101110100111110010010011010111110110100111001111021121221221111122221212221111121122211212212122211121112221211222121211211111111111111111111111", "positions_angstrom": [[8.595, 2.858, 5.494], [7.49, 2.323, 7.805], [4.572, 2.184, 8.089], [5.423, 6.218, 11.959], [8.938, 7.068, 8.746], [7.246, 3.088, 6.396], [4.482, 1.883, 6.5], [7.182, 4.684, 6.678], [6.76, 4.042, 14.001], [4.595, 10.349, 10.14], [0.291, 10.341, 8.159], [3.583, 8.041, 6.043], [9.866, 8.601, 6.453], [5.073, 6.066, 6.607], [10.054, 2.414, 6.097], [9.245, 4.232, 12.579], [10.324, 7.521, 18.186], [3.84, 2.86, 9.391], [3.86, 4.511, 9.599], [5.875, 2.416, 5.816], [7.478, 7.368, 6.644], [3.532, 6.531, 6.647], [8.811, 2.454, 8.727], [2.074, 9.858, 12.051], [6.568, 6.095, 7.181], [8.978, 3.728, 9.718], [2.346, 2.482, 9.912], [9.806, 5.5, 13.6], [2.935, 6.519, 8.167], [1.397, 5.03, 10.337], [10.207, 0.818, 5.759], [3.209, 9.513, 6.63], [0.217, 6.605, 12.771], [9.539, 10.177, 12.212], [8.768, 9.23, 13.265], [0.452, 2.71, 11.53], [8.944, 1.134, 9.587], [2.65, 5.409, 5.833], [6.499, 6.269, 8.802], [4.678, 2.289, 10.69], [4.184, 0.282, 6.255], [2.167, 3.931, 6.374], [2.611, 6.346, 14.07], [8.343, 9.506, 8.272], [10.048, 2.59, 7.707], [7.673, 6.85, 9.794], [6.969, 3.616, 11.281], [9.527, 10.202, 9.169], [8.297, 5.909, 10.933], [0.786, 3.398, 5.67], [1.422, 7.342, 13.606], [1.725, 3.497, 11.078], [9.689, 9.57, 10.675], [2.102, 9.431, 10.502], [8.362, 4.314, 11.094], [2.064, 4.099, 8.008], [3.534, 9.185, 9.764], [3.189, 0.516, 12.256], [1.741, 9.798, 6.035], [6.072, 2.836, 14.931], [8.673, 8.107, 7.477], [3.147, 9.31, 8.232], [4.695, 0.973, 17.997], [4.22, 7.81, 10.248], [5.436, 7.714, 11.369], [3.262, 2.797, 5.969], [2.335, 5.307, 9.079], [6.882, 8.014, 10.596], [5.237, 8.814, 12.505], [4.618, 0.793, 11.454], [8.938, 1.155, 12.479], [0.245, 10.005, 6.569], [4.201, 2.693, 24.023], [0.291, 4.87, 14.676], [7.708, 9.308, 16.106], [1.759, 2.692, 24.083], [9.278, 7.808, 19.968], [2.909, 4.442, 23.658], [9.409, 7.941, 22.069], [6.539, 9.678, 17.656], [0.32, 6.191, 22.559], [9.45, 9.697, 24.019], [10.574, 6.216, 20.406], [5.122, 7.889, 18.179], [8.008, 6.095, 20.026], [2.167, 6.21, 16.643], [6.682, 1.378, 14.936], [9.449, 2.696, 24.022], [7.008, 2.694, 24.076], [2.908, 0.941, 23.657], [6.688, 0.944, 22.258], [10.65, 2.893, 20.421], [8.155, 4.443, 23.65], [1.173, 9.51, 18.527], [1.759, 9.69, 24.082], [0.322, 2.693, 22.553], [9.411, 0.95, 22.065], [1.377, 2.832, 18.751], [4.174, 0.895, 19.975], [5.081, 6.313, 20.386], [0.651, 10.361, 12.673], [2.61, 9.474, 16.856], [2.908, 7.94, 23.659], [4.64, 5.459, 15.672], [6.619, 5.668, 15.274], [5.57, 6.194, 22.549], [6.684, 4.444, 22.259], [8.155, 7.943, 23.651], [7.986, 3.509, 19.019], [4.2, 4.302, 20.003], [4.161, 0.944, 22.071], [5.36, 9.695, 20.358], [7.008, 6.194, 24.075], [4.201, 9.696, 24.029], [6.538, 6.373, 18.728], [4.16, 7.948, 22.072], [4.024, 8.166, 19.946], [8.158, 0.944, 23.649], [1.437, 0.943, 22.267], [0.324, 9.691, 22.552], [5.471, 4.619, 18.513], [9.393, 4.426, 19.972], [0.325, 2.211, 14.417], [5.571, 2.693, 22.55], [1.2, 1.003, 18.043], [10.312, 9.691, 16.894], [2.838, 9.956, 19.782], [1.435, 4.444, 22.272], [1.761, 6.191, 24.09], [4.204, 6.194, 24.026], [10.533, 9.393, 20.215], [7.009, 9.694, 24.077], [2.269, 3.467, 17.097], [7.683, 8.339, 18.754], [9.406, 4.45, 22.066], [4.157, 4.448, 22.069], [9.45, 6.193, 24.03], [2.466, 4.917, 19.48], [1.436, 7.938, 22.27], [1.32, 6.054, 18.374], [5.57, 9.694, 22.553], [6.491, 2.647, 18.268], [5.115, 9.753, 16.016], [6.686, 7.945, 22.26], [5.501, 2.594, 20.272], [9.298, 7.818, 16.123], [5.997, 7.493, 14.871], [2.716, 3.837, 12.317], [5.809, 0.935, 12.466], [2.449, 4.088, 15.087], [5.064, 4.094, 12.236], [2.995, 2.523, 19.902], [4.546, 3.037, 14.352], [2.343, 8.505, 12.895], [0.742, 8.172, 14.848], [6.606, 9.86, 13.972], [7.302, 0.85, 18.193], [3.839, 7.514, 15.785], [2.893, 1.238, 15.492], [2.319, 7.7, 19.055], [9.987, 2.476, 12.918], [0.957, 0.342, 15.375], [10.526, 4.462, 18.303], [6.399, 3.451, 16.406], [3.816, 0.292, 16.608], [8.558, 6.211, 14.367], [7.526, 6.197, 16.981]]}, "run_times": ["melt and quench of 2 cells with the learned potential PET-MAD, 64 runs (167 atoms): 3,600 to 5,682 s each on 4 vCPUs (AMD EPYC).", "r²SCAN relaxation, 127 runs (167 atoms): 162 to 1,112 s each on 16 vCPUs (AMD EPYC, Intel Xeon).", "HSE06 single point, 4 runs (167 atoms): 688 to 862 s each on 16 vCPUs (AMD EPYC, Intel Xeon)."]}